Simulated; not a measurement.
{"formula": "SrCo2Si2", "space_group": "I4/mmm", "property": "dilute substitutional solute", "of": {"solute": "Ag"}, "method": {"name": "r²SCAN supercell, relaxed in a fixed cell and corrected for its strain", "program": "dft", "known_error": "In pure non-magnetic metals, plain r²SCAN missed 22 measured heats of solution by 0.13 eV on average and up to 0.5, 32 changes of volume by 0.6 Å³ and up to 3.8, with transition metals' the worst, and 18 bindings with a vacancy by 0.07 eV and up to 0.2, and all three heats at saturation were 0.3 to 0.7 eV too high; no compound was checked."}, "notes": ["One atom of Ag took the place of one of Co or Si or Sr in a supercell of 60 atoms that repeats every 10.8 Å, and the atoms were relaxed in the fixed cell. Each of three unlike sites was calculated."], "caution": "Some of these results are doubtful; see the notes after them.", "structure": {"cell": {"a": 3.906, "c": 10.832}, "sites": [["Sr", "2a", 0, 0, 0], ["Co", "4d", 0, 0.5, 0.25], ["Si", "4e", 0, 0, 0.3516]], "relaxed_in": "r²SCAN", "starting_structure": "a calculated one from the Materials Project"}, "values": {"replaces": "Co", "heat_of_solution_from_its_element_eV": 1.43, "chemical_potential_of_the_replaced_atom_for_that_heat_from_its_element_eV": -0.22, "heat_of_solution_at_saturation_eV": 1.69, "change_of_volume_Å3_per_solute_atom": 8.9}, "ground_state": {"method": "r²SCAN", "program": "dft", "energy_above_hull_meV_per_atom": 0, "magnetic_order": "none"}, "notes_on_the_results": {"notes": ["Its heat of solution on Co is 1.43 eV, counted from fcc Ag (space group Fm-3m). That is for the growth of the host that favours the solute most, with a chemical potential, counted from the element at 0 K, of −0.22 eV for Co, in equilibrium with solid CoSi from the Materials Project and solid SrSi from the Materials Project. The heat would be 1.53 eV on Si and 2.43 eV on Sr, in the growth that favours each. So those differences needn't be site preferences. The Ag prefers the site of Co to that of Si by 0.37 eV where the host is grown poorest in Co, the site of Si to that of Co by 0.13 eV where it is poorest in Si, and the site of Si to that of Co by 0.08 eV where it is poorest in Sr. At saturation the heat on Co is 1.69 eV, with chemical potentials, counted from the elements at 0 K, of −0.25 eV for Ag and −0.22 eV for Co, in equilibrium with solid CoSi from the Materials Project, solid SrAg₂ from the Materials Project and solid Sr₂AgSi₃ (structure by analogy). That heat depends on how stable solid Sr₂AgSi₃ really is, for which only a predicted structure was used. The higher the heat at saturation, the less dissolves.", "With the Ag on Co, relaxing moves the nearest atoms: 4 Si by 0.20 Å outwards. The Ag stays on the site, and as nearest neighbours has 4 Si at 2.44 Å and 4 Co at 2.74 Å. By the cell's stress and the host's bulk modulus, each atom of Ag would swell the crystal by 8.9 Å³, or 54% of a mean atom's volume. For the fixed cell's strain, 0.02 eV has been taken off its energy there. The Ag itself has next to no moment. The cell has next to no net moment. The host's largest moments, up to 0.51 μB, are on 4 Co at 2.8 Å from the solute's site. The heat is that of this magnetic state, though a real metal may screen such moments, and the functional may overstate them.", "On Si the Ag would change the volume by +7.6 Å³, and has 4 Co at 2.60 Å, 1 Si at 2.65 Å and 4 Sr at 3.03 Å. On Sr it would change the volume by −10.9 Å³, and has 8 Co at 2.87 to 3.65 Å, 10 Si at 2.88 to 4.21 Å and 4 Sr at 4.00 Å.", "No site between the atoms was calculated. Each cell was relaxed again after the Ag had been pushed 0.3 Å off its place, so that no symmetry could hold it. That lowered the cell's energy by 0.02 eV for the lone Ag on Sr, and the results above are for that form. A lower form may still have been missed. Zero-point motion and the entropy of vibrations are left out."]}, "run_times": {"this_property": ["Choice of a supercell: 2 s on 16 vCPUs (AMD EPYC).", "r²SCAN single point, 3 runs (5 atoms, 1,728 k-points): 6 to 13 s each on 4 vCPUs (AMD EPYC), summing to 29 s.", "r²SCAN single point, 8 runs (60 atoms): from 32 s (16 k-points, spin-polarised) to 4.7 min (144 k-points) on 16 vCPUs (AMD EPYC), summing to 16 min.", "r²SCAN relaxation in a fixed cell, 11 runs (60 atoms, 16 k-points): from 21 s (4 steps) to 2.3 min (spin-polarised, 5 steps) on 16 vCPUs (AMD EPYC), summing to 9.2 min.", "Together these used 6.8 vCPU-hours.", "Its runs, timed or not, include those on the perfect crystal, but not any shared ones behind its elements' energies and its competing phases."]}}